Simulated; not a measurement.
{"material": "amorphous Si₂Ta₂O₉ on GaAs", "family": "amorphous insulators on silicon, germanium and other cubic channels", "design": {"channel": "GaAs", "host": "Si", "guest": "Ta", "share": 0.5, "nitrogen": 0}, "what": "one cell of amorphous Si₂Ta₂O₉", "formula": "Ta16O72Si16", "method": "Quenched from the melt with the learned potential PET-MAD, which also gave the vibrations, and relaxed with its cell in r²SCAN (our DFT code). The gap with vibrations is from one snapshot, so its difference from the gap at rest is noisy. A gap is at Γ. It passes over one filled level for every 20 anions, and up to as many empty ones that are spread over fewer than ten atoms. The optical permittivity is from r²SCAN in VASP.", "check_against_measurements": {"summary": "This method failed its check, against internal photoemission from one group on 12 channels and photoemission from seven groups on silicon. Between channels, a change in the insulator's conduction edge over the channel's valence edge was 0.68 eV off (root mean square), where 0.5 was allowed and predicting no change gives 0.70. A change of insulator was 0.69 eV off for electrons, against 0.64, and 0.87 for holes, against 0.92. Without silica, both were about twice as far off as predicting no change. Against internal photoemission, the conduction edges of insulators other than silica lay 0.5 eV too low on silicon, on average, and 0.5 eV too high on germanium. Barriers for holes were 0.7 eV too high on average, and Al₂O₃'s and HfO₂'s on silicon 0.9 to 2.3 eV too high. Nine of the alloy channels weren't compared, SiGe among them. The channel's gap, which the barrier for electrons subtracts, is unchecked, as are the density, the permittivity and the bonds.", "properties": {}}, "caveats": ["By our own rule, a cell is partly crystallised if its cations' strongest Bragg peak is over half a perfect crystal's. Glassy ones have 0.15 to 0.4 of it, and some lie between.", "The hybrid's gaps of these glasses can miss those of real films by about 2 eV either way. Silica's is 9.9 eV against a measured 8.9 (Afanas'ev and Stesmans, 2000)."], "quench_ps": 13.8, "partly_crystallised": false, "density_g_cm3": 4.666, "optical_permittivity_zz": 2.974, "gap_ev": {"r2scan": 4.275, "hse06": 5.365, "dielectric_dependent_pbe0": 6.949, "dielectric_dependent_pbe0_with_vibrations": 6.491}, "cations": {"Si": {"anions_around": 4.0, "median_bond_angstrom": 1.619}, "Ta": {"anions_around": 5.312, "median_bond_angstrom": 1.935}}, "largest_force_left_ev_angstrom": 0.052, "structure_from_learned_potential": {"lattice_angstrom": [[11.769, 0.0, 0.0], [0.0, 11.769, 0.0], [0.0, 0.0, 11.769]], "sites_fractional": [["Si", 0.1517, 0.7482, 0.732], ["Si", 0.1151, 0.9996, 0.3581], ["O", 0.0508, 0.0688, 0.6734], ["O", 0.8397, 0.0408, 0.578], ["O", 0.577, 0.4271, 0.9833], ["O", 0.3342, 0.4029, 0.3501], ["O", 0.1087, 0.9769, 0.0031], ["Ta", 0.1614, 0.7178, 0.2415], ["O", 0.4261, 0.7192, 0.506], ["O", 0.835, 0.6093, 0.6434], ["Si", 0.7888, 0.8846, 0.071], ["O", 0.0681, 0.0169, 0.2294], ["O", 0.9061, 0.964, 0.8494], ["Ta", 0.4052, 0.3486, 0.7442], ["Si", 0.2415, 0.0348, 0.9783], ["Si", 0.0323, 0.9413, 0.1209], ["O", 0.5146, 0.2818, 0.8313], ["O", 0.0923, 0.4083, 0.0168], ["O", 0.2852, 0.7964, 0.1736], ["O", 0.2357, 0.1531, 0.0422], ["O", 0.3329, 0.1998, 0.6739], ["Si", 0.8343, 0.6212, 0.0686], ["Ta", 0.0453, 0.003, 0.8281], ["O", 0.5602, 0.0891, 0.5644], ["Ta", 0.409, 0.0842, 0.5548], ["O", 0.6625, 0.946, 0.4245], ["O", 0.1588, 0.2792, 0.2048], ["Ta", 0.1848, 0.2116, 0.762], ["O", 0.6384, 0.6549, 0.5428], ["O", 0.9102, 0.4275, 0.4216], ["O", 0.1415, 0.3377, 0.4335], ["O", 0.8561, 0.3335, 0.6664], ["O", 0.5681, 0.7533, 0.3439], ["O", 0.9031, 0.9579, 0.0846], ["Ta", 0.3917, 0.6572, 0.8516], ["O", 0.3825, 0.7334, 0.9916], ["Ta", 0.5963, 0.9065, 0.2827], ["Ta", 0.0152, 0.3536, 0.5242], ["O", 0.725, 0.897, 0.1944], ["O", 0.3841, 0.9827, 0.6839], ["O", 0.368, 0.9518, 0.4637], ["O", 0.2647, 0.3256, 0.8346], ["Ta", 0.2491, 0.2538, 0.3289], ["Ta", 0.9103, 0.5558, 0.3237], ["O", 0.2102, 0.7786, 0.6072], ["O", 0.9668, 0.2021, 0.5058], ["O", 0.5526, 0.6325, 0.8874], ["Ta", 0.2931, 0.8023, 0.4742], ["O", 0.9638, 0.5901, 0.0361], ["O", 0.8072, 0.5861, 0.1996], ["O", 0.6178, 0.1133, 0.9247], ["O", 0.4936, 0.8652, 0.156], ["O", 0.4159, 0.7659, 0.7437], ["Si", 0.9683, 0.0759, 0.5561], ["O", 0.3975, 0.5007, 0.7935], ["Si", 0.6447, 0.9899, 0.8696], ["Ta", 0.6148, 0.2663, 0.9663], ["O", 0.0219, 0.9944, 0.4587], ["O", 0.6814, 0.4744, 0.7899], ["O", 0.9373, 0.5051, 0.8053], ["Ta", 0.8207, 0.3966, 0.7982], ["O", 0.2341, 0.058, 0.8422], ["O", 0.0582, 0.812, 0.1553], ["Si", 0.5137, 0.1943, 0.2378], ["O", 0.7083, 0.9243, 0.9706], ["O", 0.2313, 0.6673, 0.8096], ["O", 0.0667, 0.184, 0.8784], ["O", 0.1621, 0.5914, 0.1418], ["O", 0.0328, 0.6559, 0.3283], ["Si", 0.5405, 0.666, 0.4475], ["Ta", 0.7004, 0.957, 0.5858], ["Ta", 0.464, 0.3801, 0.4296], ["O", 0.0301, 0.6914, 0.7111], ["O", 0.1975, 0.1071, 0.3805], ["O", 0.5489, 0.0645, 0.2664], ["O", 0.5176, 0.5318, 0.4122], ["O", 0.701, 0.0046, 0.7468], ["O", 0.3799, 0.218, 0.4586], ["O", 0.7672, 0.2963, 0.9191], ["O", 0.2574, 0.6842, 0.3716], ["O", 0.4595, 0.3807, 0.5953], ["O", 0.0316, 0.5, 0.6001], ["Si", 0.3808, 0.8364, 0.0857], ["Si", 0.9617, 0.5775, 0.6869], ["Si", 0.7721, 0.6862, 0.5474], ["O", 0.3771, 0.207, 0.2328], ["O", 0.8257, 0.6525, 0.4259], ["O", 0.5691, 0.8687, 0.6316], ["O", 0.8171, 0.754, 0.0515], ["O", 0.9959, 0.4634, 0.2146], ["O", 0.5745, 0.2338, 0.1179], ["O", 0.9682, 0.1928, 0.092], ["Si", 0.4752, 0.8902, 0.7269], ["Si", 0.6354, 0.5293, 0.9125], ["O", 0.1039, 0.2962, 0.6615], ["O", 0.1759, 0.8748, 0.3654], ["Si", 0.0557, 0.5104, 0.101], ["O", 0.5254, 0.9222, 0.8504], ["Ta", 0.0978, 0.2486, 0.0516], ["O", 0.1222, 0.8663, 0.7933], ["O", 0.7854, 0.8191, 0.5801], ["O", 0.3378, 0.9494, 0.018], ["O", 0.7525, 0.5575, 0.9783], ["O", 0.5571, 0.2897, 0.3337]]}, "structure_after_r2scan": {"lattice_angstrom": [[12.047, 0.344, -0.06], [0.344, 11.662, 0.187], [-0.06, 0.187, 11.404]], "sites_fractional": [["Si", 0.1398, 0.7446, 0.7512], ["Si", 0.1218, 0.0044, 0.3618], ["O", 0.9867, 0.0594, 0.6602], ["O", 0.8097, 0.043, 0.5286], ["O", 0.6268, 0.4256, 0.9983], ["O", 0.3328, 0.4, 0.3442], ["O", 0.1013, 0.9846, 0.0005], ["Ta", 0.1676, 0.7179, 0.2511], ["O", 0.4333, 0.7128, 0.5162], ["O", 0.8525, 0.5978, 0.6443], ["Si", 0.7981, 0.9103, 0.0753], ["O", 0.0899, 0.0288, 0.2243], ["O", 0.8953, 0.9933, 0.8835], ["Ta", 0.3875, 0.3633, 0.7494], ["Si", 0.2284, 0.0247, 0.9601], ["Si", 0.0361, 0.9524, 0.1262], ["O", 0.4916, 0.3257, 0.863], ["O", 0.1045, 0.4234, 0.0102], ["O", 0.2888, 0.7943, 0.183], ["O", 0.2363, 0.155, 0.9981], ["O", 0.3411, 0.2026, 0.6926], ["Si", 0.8448, 0.6548, 0.0451], ["Ta", 0.0199, 0.0147, 0.8172], ["O", 0.5585, 0.0786, 0.5587], ["Ta", 0.4103, 0.0813, 0.5724], ["O", 0.6491, 0.9114, 0.4297], ["O", 0.171, 0.268, 0.1916], ["Ta", 0.188, 0.2099, 0.7628], ["O", 0.6494, 0.6451, 0.5436], ["O", 0.911, 0.4408, 0.4143], ["O", 0.1352, 0.3385, 0.4157], ["O", 0.8662, 0.3171, 0.6544], ["O", 0.5638, 0.7342, 0.3357], ["O", 0.9047, 0.9766, 0.1169], ["Ta", 0.3903, 0.6591, 0.86], ["O", 0.4023, 0.716, 0.0119], ["Ta", 0.5985, 0.8888, 0.2773], ["Ta", 0.0107, 0.3437, 0.5092], ["O", 0.7305, 0.8788, 0.196], ["O", 0.4133, 0.0006, 0.7225], ["O", 0.3574, 0.9471, 0.5013], ["O", 0.2393, 0.3468, 0.8174], ["Ta", 0.2531, 0.2505, 0.329], ["Ta", 0.9146, 0.5757, 0.3155], ["O", 0.2064, 0.7696, 0.6259], ["O", 0.9485, 0.2037, 0.4737], ["O", 0.5473, 0.6072, 0.8712], ["Ta", 0.2936, 0.7941, 0.4942], ["O", 0.9721, 0.6121, 0.0164], ["O", 0.8216, 0.627, 0.1832], ["O", 0.5814, 0.1296, 0.8846], ["O", 0.4881, 0.8708, 0.153], ["O", 0.411, 0.7806, 0.7593], ["Si", 0.9365, 0.0757, 0.5267], ["O", 0.3673, 0.5208, 0.7754], ["Si", 0.6458, 0.0046, 0.8732], ["Ta", 0.6151, 0.2644, 0.9653], ["O", 0.0138, 0.9947, 0.4431], ["O", 0.7065, 0.4635, 0.7896], ["O", 0.9424, 0.4696, 0.8158], ["Ta", 0.8334, 0.362, 0.7974], ["O", 0.2072, 0.0401, 0.8167], ["O", 0.0639, 0.8202, 0.1633], ["Si", 0.5144, 0.1827, 0.2406], ["O", 0.7113, 0.989, 0.9973], ["O", 0.2305, 0.6945, 0.8476], ["O", 0.0538, 0.1957, 0.8613], ["O", 0.1645, 0.5982, 0.1426], ["O", 0.0388, 0.6601, 0.3351], ["Si", 0.5444, 0.6551, 0.4525], ["Ta", 0.6946, 0.949, 0.5864], ["Ta", 0.46, 0.3741, 0.4304], ["O", 0.0475, 0.6535, 0.7314], ["O", 0.2001, 0.1076, 0.393], ["O", 0.5551, 0.0518, 0.2719], ["O", 0.5182, 0.5224, 0.4189], ["O", 0.7072, 0.0025, 0.7479], ["O", 0.375, 0.2175, 0.4671], ["O", 0.7651, 0.2578, 0.9088], ["O", 0.2577, 0.677, 0.3899], ["O", 0.4531, 0.3786, 0.6005], ["O", 0.039, 0.4689, 0.6108], ["Si", 0.3795, 0.8297, 0.0891], ["Si", 0.9719, 0.5511, 0.6993], ["Si", 0.7781, 0.681, 0.5526], ["O", 0.3804, 0.1958, 0.2334], ["O", 0.8272, 0.6664, 0.4225], ["O", 0.5743, 0.8583, 0.646], ["O", 0.8321, 0.7907, 0.0158], ["O", 0.9975, 0.4791, 0.2045], ["O", 0.5749, 0.2199, 0.117], ["O", 0.9736, 0.2226, 0.0821], ["Si", 0.4924, 0.8867, 0.7503], ["Si", 0.6561, 0.5291, 0.9074], ["O", 0.113, 0.2456, 0.6296], ["O", 0.1853, 0.8767, 0.3774], ["Si", 0.0606, 0.5274, 0.0915], ["O", 0.5573, 0.903, 0.873], ["Ta", 0.1028, 0.2614, 0.0378], ["O", 0.0765, 0.8617, 0.7898], ["O", 0.7877, 0.8107, 0.5969], ["O", 0.3243, 0.9329, 0.0015], ["O", 0.7566, 0.596, 0.9619], ["O", 0.5524, 0.2776, 0.3371]]}, "run_times": ["r²SCAN and HSE06 on the channel's crystal in our DFT code (8 atoms): 46 s on 16 vCPUs (Intel Xeon).", "melt, quench and vibrations of the glass with PET-MAD, 6 runs (104 atoms): 1,718 to 2,191 s each on 4 vCPUs (AMD EPYC).", "r²SCAN relaxation of the glass in our DFT code, 6 runs (104 atoms): 182 to 539 s each on 16 vCPUs (AMD EPYC, Intel Xeon).", "levels of the glass in our DFT code, once with HSE06 and twice with dielectric-dependent PBE0, 6 runs (104 atoms): 229 to 577 s each on 16 vCPUs (AMD EPYC, Intel Xeon).", "melt and quench of the insulator on the channel with PET-MAD, 10 runs (230 atoms): 850 to 1,255 s each on 16 vCPUs (AMD EPYC, Intel Xeon).", "r²SCAN relaxation of the stack in our DFT code, 10 runs (230 atoms): 237 to 478 s each on 16 vCPUs (AMD EPYC, Intel Xeon)."]}